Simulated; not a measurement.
{"formula": "ScCo3Si2", "space_group": "C2/m", "property": "relaxed structure and formation energy", "method": {"name": "r²SCAN", "program": "dft", "known_error": "On magnetic metals in our tests, it missed measured formation enthalpies by 0.08 eV per atom and volumes by 2% on average. Its competing phases and elements may have used any of our builds. Put on one zero, their energies agreed within 0.13 meV per atom in nine of ten, but about one magnetic run in fifty ended in another state."}, "notes": ["A learned potential took the relaxation's first steps, and DFT finished it. No distortion of lower symmetry was looked for, except any that an order of spins or orbitals brings, so the crystal may be unstable against one.", "The hull is built from a list of measured and predicted phases of these elements, in the same method. Most of those were relaxed by a learned potential and then loosely by DFT, which in a few left the potential's cell as it was.", "In our tests the cohesive energies of 22 transition metals missed by 0.4 eV per atom on average, and a compound carries its elements' errors in proportion.", "The states at the Fermi level are averaged over about 0.1 eV.", "A label such as Sc1 counts that element's sites, in the structure's order.", "The formation energy is relative to hcp Sc (ferromagnetic in r²SCAN, unlike the real metal; the moments lower that metal by about 40 meV per Sc atom), ferromagnetic fcc Co (lower in r²SCAN than its usual form) and diamond Si.", "r²SCAN puts the magnetic metals Cr, Fe and Co too low in energy beside many of their compounds, so one that has been made can seem unstable, most of all where that element is among its competing phases. In our tests, the formation energies of CoSb, Co₂P, Zr₂Co, HfCo₂, FeGe, FeSi and Cr₃Si lay about 0.1 to 0.2 eV per atom above measured ones, but those of Pt's alloys with Cr or Fe (CrPt₃, FePt, FePt₃ and Fe₃Pt) lay about as far below.", "r²SCAN can give a metal moments that are too large, or that the real one lacks, and can choose the wrong order."], "caution": "Some of these results are doubtful; see the notes after them.", "values": {"formation_energy_eV_per_atom": -0.548, "energy_above_hull_meV_per_atom": 52, "cohesive_energy_eV_per_atom": 5.14, "band_gap_eV": 0.0, "states_at_fermi_level_per_eV_per_atom": 0.42, "unenhanced_sommerfeld_coefficient_mJ_per_K2_per_mol_of_atoms": 1.0, "density_g_per_cm3": 6.0, "volume_Å3_per_atom": 12.83, "magnetic_order": "ferrimagnetic", "kind_of_order_is_decided_in_this_method": false, "net_moment_μB_per_formula_unit": 0.77, "dimensions_of_bonding": 3, "is_polar": false, "nearest_neighbours_Å": {"Co–Si": 2.19, "Sc–Co": 2.77, "Sc–Si": 2.81}, "neighbours": {"Sc1": "6 Co (4 at 2.77 and 2 at 2.82 Å) and 6 Si (2 at 2.84 and 4 at 2.87 Å)", "Sc2": "6 Si (2 at 2.81, 2 at 2.83 and 2 at 2.84 Å), 11 Co at 2.92 to 3.14 Å and 2 Sc at 3.70 Å [2 more Si at 3.66 to 3.73 Å]", "Co1": "4 Si (2 at 2.23 and 2 at 2.35 Å), 4 Co at 2.57 Å and 4 Sc at 3.07 Å", "Co2": "4 Si (2 at 2.25 and 2 at 2.36 Å), 5 Co (1 at 2.39, 2 at 2.57 and 2 at 2.68 Å) and 3 Sc (1 at 2.82, 1 at 2.92 and 1 at 3.14 Å)", "Co3": "4 Si (1 at 2.19, 1 at 2.25 and 2 at 2.29 Å), 5 Co (1 at 2.39, 2 at 2.61 and 2 at 2.64 Å) and 3 Sc (2 at 2.96 and 1 at 3.05 Å) [distorted cuboctahedron]", "Co4": "4 Si (1 at 2.28, 1 at 2.29 and 2 at 2.30 Å), 3 Co (1 at 2.36 and 2 at 2.71 Å) and 3 Sc (2 at 3.00 and 1 at 3.14 Å)", "Co5": "4 Si (1 at 2.23, 2 at 2.33 and 1 at 2.43 Å), 5 Co (1 at 2.36, 2 at 2.64 and 2 at 2.68 Å) and 3 Sc (2 at 2.77 and 1 at 3.11 Å)", "Si1": "6 Co at 2.25 to 2.33 Å and 3 Sc at 2.84 Å", "Si2": "7 Co at 2.19 to 2.36 Å, 1 Si at 2.75 Å and 2 Sc at 2.81 Å", "Si3": "5 Co at 2.25 to 2.43 Å, 1 Si at 2.75 Å and 4 Sc (2 at 2.83 and 2 at 2.87 Å)"}, "lowest_mixture_of_other_formulas": [{"formula": "ScCo2Si2", "space_group": "I4/mmm", "share_of_atoms": 0.833, "formation_energy_eV_per_atom": -0.72, "structure_is_from": "the Materials Project"}, {"formula": "Co", "share_of_atoms": 0.167}], "energy_above_that_mixture_meV_per_atom": 52}, "structure": {"cell": {"a": 14.831, "b": 3.697, "c": 8.867, "beta": 108.22}, "sites": [["Sc", "2a", 0, 0, 0], ["Sc", "4i", 0.1578, 0, 0.6983], ["Co", "2d", 0, 0.5, 0.5], ["Co", "4i", 0.0442, 0, 0.3338], ["Co", "4i", 0.2131, 0, 0.395], ["Co", "4i", 0.3201, 0, 0.0255], ["Co", "4i", 0.3786, 0, 0.807], ["Si", "4i", 0.2005, 0, 0.136], ["Si", "4i", 0.3613, 0, 0.5484], ["Si", "4i", 0.4641, 0, 0.2218]], "relaxed_in": "r²SCAN", "before_relaxation": {"source": "a calculated one from the Alexandria database", "space_group": "C2/m", "cell": {"a": 14.916, "b": 3.695, "c": 8.931, "beta": 108.1}, "sites": [["Sc", "2a", 0, 0, 0], ["Sc", "4i", 0.161, 0, 0.7041], ["Co", "2d", 0, 0.5, 0.5], ["Co", "4i", 0.0433, 0, 0.3389], ["Co", "4i", 0.2131, 0, 0.3936], ["Co", "4i", 0.3202, 0, 0.0328], ["Co", "4i", 0.3802, 0, 0.8033], ["Si", "4i", 0.1956, 0, 0.1302], ["Si", "4i", 0.3609, 0, 0.546], ["Si", "4i", 0.4635, 0, 0.2202]]}}, "notes_on_the_results": {"notes": ["Another structure of this formula, one from OQMD in space group P6/mmm, lies 20 meV per atom below the crystal. That structure has a formation energy of −0.568 eV per atom and 12.6 Å³ per atom, and is listed with 6 atoms in its primitive cell. On its own mesh of k-points, that structure's gap is zero in r²SCAN.", "The magnetic order is undecided, since the lowest states are too close to rank with confidence."]}, "run_times": {"relaxation_and_ground_state": ["The learned potential PET-OMat, first guess at the structure, which DFT may not use (18 atoms): 10 s on 4 vCPUs (Intel Xeon).", "r²SCAN single point, with its SCF unconverged (18 atoms, 60 k-points, spin-polarised): 5.6 min on 4 vCPUs (Intel Xeon).", "r²SCAN single point, with its SCF unconverged (36 atoms, 120 k-points, spin-polarised, light settings): 17 min on 16 vCPUs (Intel Xeon).", "r²SCAN single point, 3 runs (spin-polarised): from 3.1 min (18 atoms, 60 k-points) to 7.7 min (36 atoms, 120 k-points, light settings) on 16 vCPUs (Intel Xeon), summing to 17 min.", "r²SCAN single point (36 atoms, 120 k-points, spin-polarised, light settings): 13 min on 32 vCPUs (Intel Xeon).", "r²SCAN relaxation, 4 runs (6 steps): from 33 s (18 atoms, 200 k-points) to 8.0 min (36 atoms, 100 k-points, spin-polarised) on 16 vCPUs (Intel Xeon), summing to 15 min.", "r²SCAN single point, 36 runs: from 11 s (18 atoms, 225 k-points, light settings) to 6.8 min (36 atoms, 120 k-points, spin-polarised, light settings) on 16 vCPUs (Intel Xeon), summing to 68 min.", "r²SCAN single point with band energies (18 atoms, 480 k-points, bands at 282 k-points, spin-polarised): 1.8 min on 16 vCPUs (Intel Xeon).", "Together these used 39 vCPU-hours."]}}